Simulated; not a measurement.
{"formula": "La2FeZnC", "space_group": "P4/mmm", "property": "Bader charges", "method": {"name": "r²SCAN, with Bader's analysis of the density", "program": "our DFT code", "known_error": "In our tests on over 100 crystals, our DFT code's and VASP's mean charges of an element differed by 0.01 e in the median, and by about 0.3 e at most, in perchlorates, where our DFT code's match a calculation with all the electrons."}, "notes": ["A Bader charge is not an oxidation state: in a salt it's usually smaller, and in an alloy it also counts how the atoms share the space.", "Our own script averages the atoms' charges, and gives any maximum of the density on a bond between two like atoms of a non-metal or metalloid to those atoms.", "Electrons between the atoms, as in an electride, count as an atom's unless the density has a maximum there.", "The remaining notes are on the crystal's structure and ground state.", "r²SCAN puts the magnetic metals Cr, Fe and Co too low in energy beside many of their compounds, so one that has been made can seem unstable, most of all where that element is among its competing phases.", "r²SCAN can give a metal moments that are too large, or that the real one lacks, and can choose the wrong order."], "values": {"mean_charges_e": {"La": 1.37, "Fe": -0.02, "Zn": -1.04, "C": -1.69}, "mean_basin_volumes_Å3": {"La": 23.5, "Fe": 18.6, "Zn": 27.7, "C": 14.5}}, "structure": {"cell": {"a": 5.364, "c": 3.753}, "sites": [["La", "2e", 0, 0.5, 0.5], ["Fe", "1a", 0, 0, 0], ["Zn", "1c", 0.5, 0.5, 0], ["C", "1b", 0, 0, 0.5]], "relaxed_in": "r²SCAN", "starting_structure": "a calculated one from the Alexandria database"}, "ground_state": {"method": "r²SCAN", "program": "our DFT code", "energy_above_hull_meV_per_atom": 41, "magnetic_order": "antiferromagnetic"}, "run_times": {"this_property": ["Our DFT code, r²SCAN single point with Bader charges (10 atoms, 392 k-points, spin-polarised): 54 s on 4 vCPUs (AMD EPYC)."]}}